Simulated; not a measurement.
{"formula": "Al5C3N", "space_group": "P6_3mc", "property": "Seebeck coefficient against doping and temperature", "of": {"carriers": "electrons"}, "method": {"name": "Boltzmann equation at a constant relaxation time, on HSE06's bands with spin–orbit coupling, as our own script fitted them to its levels and r²SCAN's", "program": "The DFT code and BoltzTraP2 26.3.1", "known_error": "In our only tests with gaps over 1 eV in r²SCAN, on three oxides and TiCoSb, whose gaps reach 2.2 eV, it fell short of all 14 measured coefficients, typically by a third. Our checks add no k-points between the lines that a note describes, so a value can occasionally be off by several times what they show, above all where many bands cross near an edge, as in a supercell."}, "notes": ["Each mass is that of one parabolic band with as many electrons and the same conductivity or Seebeck coefficient.", "The values without an axis are for grains of all orientations side by side.", "While one sign of carrier conducts, the coefficient depends on how the relaxation time changes with energy, and not on its length. The second set of values has scattering in proportion to the density of states, which in doped crystals missed measurements by more, nearly always falling short, and sometimes had the wrong sign.", "The highest power factor is sought among the dopings of 10¹⁷ to 10²¹ per cm³ that give the coefficient the carriers' own sign, and leave the Fermi level within 0.5 eV of the gap.", "Doping only moves the Fermi level in the static crystal's bands, which is crude at 10²¹ per cm³. Phonon drag and polarons are left out, and whether the crystal can be so doped or so heated isn't calculated.", "The remaining notes are on the crystal's structure and ground state.", "A real form can lie above another if it is made at high pressure or temperature. DFT can also misrank two forms, as r²SCAN puts rutile above anatase, and hcp Co above bcc.", "The gap in r²SCAN is typically 20 to 30% too narrow, by our tests."], "caution": "The crystal's structure or ground state is in some doubt; see the notes after the results.", "structure": {"cell": {"a": 3.289, "c": 21.682}, "sites": [["Al", "2a", 0, 0, 0], ["Al", "2a", 0, 0, 0.1883], ["Al", "2b", "1/3", "2/3", 0.0846], ["Al", "2b", "1/3", "2/3", 0.3028], ["Al", "2b", "1/3", "2/3", 0.8946], ["C", "2a", 0, 0, 0.0985], ["C", "2a", 0, 0, 0.3455], ["C", "2b", "1/3", "2/3", 0.9817], ["N", "2b", "1/3", "2/3", 0.218]], "relaxed_in": "r²SCAN", "starting_structure": "a measured one from the Crystallography Open Database"}, "values": {"net_doping_per_cm3": [1e+18, 1e+19, 1e+20, 1e+21], "seebeck_coefficient_microvolt_per_K": {"300 K": [-477, -282, -116, -26], "600 K": [-574, -378, -192, -51], "900 K": [-628, -430, -238, -73]}, "seebeck_coefficient_with_scattering_by_density_of_states_microvolt_per_K": {"300 K": [-426, -232, -72, -22], "600 K": [-516, -320, -140, -42], "900 K": [-575, -378, -191, -59]}, "seebeck_coefficient_by_axis_microvolt_per_K": {"a": {"300 K": [-480, -285, -120, -27], "600 K": [-580, -383, -198, -53], "900 K": [-634, -437, -244, -75]}, "c": {"300 K": [-462, -267, null, null], "600 K": [null, null, null, null], "900 K": [null, null, null, null]}}, "conductivity_over_relaxation_time_1e18_per_ohm_m_s": {"300 K": [0.077, 0.77, 7.4, 59], "600 K": [0.072, 0.72, 7.0, 58], "900 K": [0.068, 0.68, 6.6, 57]}, "conductivity_over_relaxation_time_by_axis_1e18_per_ohm_m_s": {"a": {"300 K": [0.097, 0.97, 9.6, 85], "600 K": [0.095, 0.94, 9.3, 84], "900 K": [0.092, 0.92, 9.1, 82]}, "c": {"300 K": [0.036, 0.36, null, null], "600 K": [null, null, null, null], "900 K": [null, null, null, null]}}, "undoped_seebeck_coefficient_microvolt_per_K": {"900 K": -612}, "undoped_seebeck_coefficient_with_scattering_by_density_of_states_microvolt_per_K": {"900 K": -855}, "undoped_seebeck_coefficient_by_axis_microvolt_per_K": {"a": {"900 K": -580}, "c": {"900 K": null}}, "undoped_conductivity_over_relaxation_time_1e18_per_ohm_m_s": {"900 K": 0.00073}, "undoped_conductivity_over_relaxation_time_by_axis_1e18_per_ohm_m_s": {"a": {"900 K": 0.001}, "c": {"900 K": null}}, "undoped_carriers_of_each_sign_per_cm3": {"900 K": 8700000000000000.0}, "fermi_level_above_the_conduction_band_bottom_eV": {"300 K": [-0.08, -0.01, 0.08, 0.34], "600 K": [-0.21, -0.09, 0.05, 0.34], "900 K": [-0.37, -0.19, 0.0, 0.34]}, "conductivity_mass_in_electron_masses": {"300 K": [0.37, 0.37, 0.38, 0.48], "600 K": [0.39, 0.39, 0.4, 0.49], "900 K": [0.41, 0.42, 0.42, 0.5]}, "seebeck_mass_in_electron_masses": {"300 K": [0.88, 0.88, 0.93, 0.86], "600 K": [0.94, 0.94, 0.96, 0.86], "900 K": [0.95, 0.95, 0.95, 0.84]}, "highest_power_factor_over_relaxation_time_1e10_W_per_m_K2_s": {"300 K": 9.9, "600 K": 28, "900 K": 45}, "doping_at_that_power_factor_per_cm3": {"300 K": 9e+19, "600 K": 2e+20, "900 K": 3e+20}, "seebeck_coefficient_at_that_power_factor_microvolt_per_K": {"300 K": -120, "600 K": -136, "900 K": -153}, "gap_of_these_bands_eV": 1.62}, "ground_state": {"method": "r²SCAN", "program": "dft", "energy_above_hull_meV_per_atom": 55, "magnetic_order": "none"}, "notes_on_the_results": {"notes": ["The bands are r²SCAN's, corrected by a fit to HSE06's own levels at 45 k-points. Near the edges the fit misses a point that is left out of it by about 1 meV, on average.", "The bands have a gap of 1.62 eV, against a gap of 1.15 eV in r²SCAN with spin–orbit coupling.", "The sums count the calculated bands' states within 1.2 eV of the band edges, with BoltzTraP2's limit on the Fermi function's argument (fd._FD_XMAX) set to 60. For the second set, our script finds the mean squared velocity at each energy in bins of 0.005 meV, on up to eight randomly shifted k-meshes.", "BoltzTraP2 interpolated the bands from 255 k-points that symmetry leaves distinct, and misses further points near the edges by about 1 meV. The crystal's lattice planes lie up to 21.7 Å apart, so each k-point near a band edge was put on a line of 16 across the zone, at right angles to those planes. As a check, the sums were repeated with lines of half as many, and with a Fourier series that is smoother from one line to the next, each time with other random shifts. That changes the given tables of Seebeck coefficients and conductivities by 4% or less, with a coefficient's size taken as at least 86 μV/K and at most 500. Any that it changes by over 5%, or doesn't give, is null, as is an axis's coefficient wherever its conductivity is. So is any mass or power factor that rests on one, or itself changes by over 10%, or whose best doping isn't settled.", "The undoped values hang on the gap, and the coefficient above all on the assumption that electrons and holes have the same relaxation time. At 900 K they hold only for a perfect crystal, since a real one's defects can outnumber so few carriers. At 300 and 600 K so few carriers cross the gap that they aren't given.", "The remaining notes are on the crystal's structure and ground state.", "Another structure of this formula, one from the Materials Project in space group P6_3/mmc, lies 9 meV per atom below the crystal."]}, "run_times": {"this_property": ["r²SCAN+SOC single point with band energies, 5 runs (18 atoms, 98 k-points): from 9 s (bands at 7 k-points) to 59 s (bands at 159 k-points) on 16 vCPUs, summing to 2.1 min.", "Gaussian-process model of a hybrid's correction to the bands, 3 runs: 1 to 2 s each on 4 vCPUs (AMD EPYC), summing to 5 s.", "HSE06+SOC single point with band energies, 2 runs (18 atoms, 36 k-points, light settings): 2.0 min (bands at 17 k-points) and 3.5 min (bands at 21 k-points) on 16 vCPUs (AMD EPYC).", "BoltzTraP2, band interpolation and Boltzmann transport, 3 runs (18 atoms, 22 bands): from 22 s (147 irreducible k-points) to 1.9 min (255 irreducible k-points) on 4 vCPUs (AMD EPYC), summing to 3.2 min.", "Together these used 2.2 vCPU-hours."]}}